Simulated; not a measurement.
{"formula": "FeNi3", "space_group": "Imm2", "property": "electric field gradients and quadrupole couplings", "method": {"name": "r²SCAN", "program": "our DFT code", "known_error": "In our tests on 74 crystals, none a known magnet or with a U, 83 quadrupole couplings lay typically 10% from the measured ones, but small ones can be far off, and in four salts with nearly degenerate d orbitals Fe's Mössbauer splittings were mostly 1.6 to 3 times too large."}, "notes": ["The gradients are for atoms at rest. Vzz is the tensor's principal value of largest size. A coupling is the size of eQVzz/h, for the isotope's tabulated quadrupole moment Q (Stone, IAEA, INDC(NDS)-0833, 2021). A site's number counts its element's sites in the structure's order.", "The gradients are those of the magnetic state, whose order, uneven filling of the orbitals or slight distortion can give a site a gradient or an asymmetry that the structure's symmetry forbids. Where it makes a site's atoms differ, the largest is given. An NQR line leaves out the hyperfine field of that order, which would split it.", "The remaining notes are on the crystal's structure and ground state.", "r²SCAN puts the magnetic metals Cr, Fe and Co too low in energy beside many of their compounds, so one that has been made can seem unstable, most of all where that element is among its competing phases.", "r²SCAN can give a metal moments that are too large, or that the real one lacks, and can choose the wrong order."], "caution": "Some of these results are doubtful; see the notes after them.", "values": {"sites": {"Fe": {"Vzz_1e21_V_per_m2": -2.6, "asymmetry": 0.18}, "Ni1": {"Vzz_1e21_V_per_m2": 0.6, "asymmetry": 0.47, "Vzz_axis": "along c", "isotope": "61Ni", "quadrupole_coupling_size_MHz": 2.35, "highest_NQR_line_MHz": 1.22}, "Ni2": {"Vzz_1e21_V_per_m2": 0.84, "asymmetry": 0.79, "Vzz_axis": "at 43° to its shortest bond (to Ni)", "isotope": "61Ni", "quadrupole_coupling_size_MHz": 3.3, "highest_NQR_line_MHz": 1.81}}}, "structure": {"cell": {"a": 2.493, "b": 8.129, "c": 4.286}, "sites": [["Fe", "2a", 0, 0, 0], ["Ni", "2b", 0, 0.5, 0.0004], ["Ni", "4d", 0, 0.2496, 0.6646]], "relaxed_in": "r²SCAN", "starting_structure": "a calculated one from the Alexandria database"}, "ground_state": {"method": "r²SCAN", "program": "our DFT code", "energy_above_hull_meV_per_atom": 102, "magnetic_order": "ferromagnetic"}, "notes_on_the_results": {"notes": ["By Löwdin's projections, Ni1's d orbitals hold 8.82 electrons, and dxy + dx²−y² − (dxz + dyz)/2 − dz² is +0.02, with z along the axis of Vzz; Ni2's d orbitals hold 8.81 electrons, and dxy + dx²−y² − (dxz + dyz)/2 − dz² is +0.02, with z along the axis of Vzz. These counts move charge from anions to cations, so they compare only between sites with like neighbours, and to about 0.03 electron. A positive imbalance makes Vzz more positive, but uneven p orbitals, which aren't counted, often outweigh it.", "The gradient at Ni1 and Ni2 is less sure than the known error says. In our repeats of gradients over 0.3 × 10²¹ V/m² that passed our other checks, our DFT code's and VASP's sizes differed by over a quarter at 17 of 48 sites of Ni and 12 of 44 of Ir, against 4% of all others.", "At Fe, a coarser mesh of k-points may change the gradient by up to a quarter, or by 0.04 × 10²¹ V/m² where it is small.", "The remaining notes are on the crystal's structure and ground state.", "The crystal lies 102 meV per atom above another structure of this formula, a measured one (COD 9013941) in space group Pm-3m."]}, "run_times": {"this_property": ["Our DFT code, r²SCAN single point with electric field gradients, 2 runs (4 atoms, spin-polarised): 2.2 min (10,000 k-points) and 4.1 min (24,000 k-points) on 16 vCPUs (AMD EPYC).", "Our DFT code, r²SCAN single point (4 atoms, 5,184 k-points, spin-polarised): 74 s on 16 vCPUs (AMD EPYC).", "Together these used 2.0 vCPU-hours."]}}